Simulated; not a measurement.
{"formula": "BaGd2CuO5", "space_group": "Pnma", "property": "relaxed structure and ground state", "method": {"name": "RPBE", "program": "dft", "in_general": "The crystal is relaxed with density functional theory in a plane-wave PAW code, using RPBE, a GGA functional, with spin. DFT starts from a learned potential's guess (PET-MAD or PET-OMat) where that lies near the starting structure, and from the starting structure too where the guess goes far. A few collinear magnetic orders are tried wherever a moment survives, and the relaxation keeps the starting symmetry unless such an order lowers it. All this is at 0 K, for perfectly ordered crystals, without zero-point energy, spin–orbit coupling, a Hubbard U or long-range dispersion forces."}, "structure": {"cell": {"a": 12.479, "b": 5.812, "c": 7.444}, "sites": [["Ba", "4c", 0.0943, 0.25, 0.0654], ["Gd", "4c", 0.2144, 0.25, 0.6092], ["Gd", "4c", 0.427, 0.25, 0.8939], ["Cu", "4c", 0.3379, 0.25, 0.2757], ["O", "4c", 0.4037, 0.25, 0.5828], ["O", "8d", 0.0695, 0.5079, 0.66], ["O", "8d", 0.2287, 0.0062, 0.3499]], "relaxed_in": "RPBE", "starting_structure": "a calculated one from the Materials Project", "before_relaxation": {"space_group": "Pnma", "cell": {"a": 12.377, "b": 5.767, "c": 7.337}, "sites": [["Ba", "4c", 0.0938, 0.25, 0.0722], ["Gd", "4c", 0.2124, 0.25, 0.6149], ["Gd", "4c", 0.4259, 0.25, 0.8962], ["Cu", "4c", 0.339, 0.25, 0.2835], ["O", "4c", 0.4001, 0.25, 0.5825], ["O", "8d", 0.0673, 0.5079, 0.6662], ["O", "8d", 0.2276, 0.0059, 0.3545]]}}, "values": {"volume_Å3_per_atom": 15.0, "density_g_per_cm3": 7.32, "formation_energy_eV_per_atom": -2.46, "band_gap_eV": 0.8, "least_direct_gap_eV": 0.97, "magnetic_order": "antiferromagnetic", "net_spin_moment_μB_per_formula_unit": 0.0, "largest_atomic_spin_moment_μB": 6.82}, "notes_on_the_results": {"notes": ["Relaxed BaGd₂CuO₅: space group Pnma, 36 atoms in the primitive cell, 15.00 Å³ per atom, 7.32 g/cm³", "Neighbours: Ba has 11 O at 2.62 to 3.38 Å. Gd1 has 7 O at 2.37 to 2.44 Å. Gd2 has 7 O at 2.33 to 2.47 Å and 1 Cu at 3.05 Å. Cu has 5 O (2 at 2.01, 2 at 2.04 and 1 at 2.43 Å) and 2 Gd at 2.92 and 3.05 Å [CuO₅ square pyramid]. O1 has 2 Gd at 2.33 and 2.37 Å, 1 Cu at 2.43 Å and 3 Ba (1 at 2.62 and 2 at 2.91 Å). O2 and O3 have 1 Cu at 2.01 to 2.04 Å, 3 Gd at 2.36 to 2.47 Å and 2 Ba at 3.05 to 3.38 Å. The shortest Gd–Gd distance is 3.40 Å, Ba–Cu 3.41 Å, Ba–Gd 3.71 Å and Ba–Ba 3.87 Å.", "Formation energy: −2.460 eV per atom, from bcc Ba (space group Im-3m), ferromagnetic hcp Gd (space group P6_3/mmc), fcc Cu (space group Fm-3m) and O₂ molecules.", "Magnetism: antiferromagnetic, with no net moment. Cu spins are parallel out to 5.81 Å, and opposed in all of the Cu–Cu pairs at 6.00 Å and in all at 6.25 Å. Gd spins are opposed in all of the Gd1–Gd2 pairs at 3.40 Å and in none at 3.59 Å. The moments within atomic spheres, whose radii are about 0.4 of each atom's shortest bond and so grow with it, are Gd1 ±6.82, Gd2 ±6.80, Cu ±0.54, O2 ±0.09, O3 ±0.10 μB.", "This is the lowest state found from 63 collinear starts. On the structure relaxed from parallel spins, rougher runs with fewer k-points give the states these energies in meV per Gd or Cu atom, by the share of Cu–Cu pairs that are opposed: this order (none at 5.21 Å, all at 6.00 Å and none at 7.44 Å), −14.4; half at 5.21 Å, half at 6.00 Å and all at 7.44 Å, −13.8; half at 5.21 Å, half at 6.00 Å and none at 7.44 Å, −13.7; none at 5.21 Å, all at 6.00 Å and none at 7.44 Å, −12.5; all at 5.21 Å, none at 6.00 Å and none at 7.44 Å, −12.0; Cu opposed to Gd, −10.5; parallel, 0. With the full k-points, and relaxed only where that promised a gain, this state lies 14.5 meV per Gd or Cu atom below parallel spins. Relaxing this order promised next to no gain, so its structure is the one to which the parallel start relaxed. In the rougher runs, another order has nearly this one's energy, and a gap in RPBE that is about 0.3 eV narrower. The list leaves out further states, from −10.3 up.", "Band gap (RPBE): 0.80 eV, indirect, from the zone-boundary point k = (0.5, 0, 0.5) to the zone-boundary point k = (0.5, 0.5, 0.5). The least direct gap is 0.97 eV, at the zone-boundary point k = (0.5, 0, 0). Here k is in the reciprocal axes of the conventional cell."]}, "run_times": {"this_calculation": ["The learned potential PET-OMat, first guess at the structure, which DFT may not use (36 atoms): 17 s on 4 vCPUs (AMD EPYC).", "RPBE single point, 17 runs (36 atoms, spin-polarised): from 39 s to 2.4 min (both of those: 24 k-points, light settings) on 4 vCPUs, summing to 21 min.", "RPBE single point, 52 runs (spin-polarised): from 10 s (36 atoms, 24 k-points, light settings) to 74 s (36 atoms, 105 k-points) on 16 vCPUs, summing to 24 min.", "RPBE relaxation (36 atoms, 40 k-points, spin-polarised, 7 steps): 46 s on 16 vCPUs (AMD EPYC).", "RPBE single point with band energies, 2 runs (36 atoms, 105 k-points, spin-polarised): 78 s (bands at 29 k-points) and 1.7 min (bands at 80 k-points) on 16 vCPUs.", "Together these used 9.0 vCPU-hours."]}}